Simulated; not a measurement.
{"title": "Y dissolved in hexagonal MoC", "series": ["Guests in hexagonal MoC, on the Mo site", "Y in conducting carbides, on a metal's site"], "method": "Plane-wave PAW DFT in our DFT code, in a neutral periodic cell of the ideal crystal, of fixed size, at 0 K, with no zero-point energy or spin–orbit coupling. The learned potential PET-OMat-S 1.0 proposed starting structures, and gives none of the values. r²SCAN relaxed them with quicker settings: a 2×2×2 k-mesh, a smearing of 0.2 eV, coarser grids, larger cores for a host's late metals, and plane waves that fade out around 390 eV. r²SCAN's energies are single points at those structures, on a 6×6×6 mesh (interpolated from a coarser one) with that cutoff at 450 eV and a search for lower electronic and magnetic states, and are extrapolated from a smearing of 0.1 eV to none. PBEsol, RPBE and optB86b-vdW gave single points on the coarse mesh, with spin only where r²SCAN has moments and with those structures stretched to each one's own lattice, and take r²SCAN's correction for the mesh.", "definitions": "A solution energy is that of putting one guest atom in the crystal, and is positive where that costs energy. The guest comes from hexagonal close-packed Y. A removed host atom goes to a reservoir at either of two limits. Each is where the host meets that pure element (body-centred cubic Mo; diamond) or, if that comes first, where the other element's vacancies cost nothing. Each method has its own limits, which are named as in r²SCAN. These are outer bounds, which ignore antisites, the host's other compounds and any that the guest would form. A relaxation volume is by how much the defect would swell the crystal at a fixed shape (which the bulk modulus also assumes), from the cell's pressure. The strain energy is roughly what that swelling would take off the solution energy, and hasn't been taken off. A route's highest saddle includes the making of any vacancy, and so is its activation energy in equilibrium, along its easiest direction. Routes and sites that aren't listed aren't compared, and may be lower.", "known_errors": "These solution energies haven't been checked against measurements. In compounds, activation energies were on average 51% off the measured ones, and 9 of 10 were too high. That misses our mark for the values. In tests, a final mesh 1.6 times as dense moved 9 solution energies by 0.03 eV on average (0.9% of their size, and 0.06 eV at most). Cells of twice the size moved 15 solution energies by 0.05 eV on average (1.4% of their size, and 0.19 eV at most). VASP in our DFT code's place moved 9 solution energies by 0.01 eV on average (0.3% of their size, and 0.03 eV at most).", "host": {"name": "hexagonal MoC", "structure": "WC type", "space_group": "P-6m2 (187)", "r²SCAN lattice constants, Å": [2.912, 2.912, 2.817], "r²SCAN bulk modulus, GPa": 365, "supercell": "128 sites, at least 11.27 Å from their images", "formation energy, eV per atom": {"r²SCAN": -0.21, "PBEsol": -0.23, "RPBE": -0.18, "optB86b-vdW": -0.23}, "r²SCAN mean Bader charges, e": {"Mo": 1.34, "C": -1.34}, "r²SCAN chemical potentials, in eV from the pure elements'": {"Mo-rich": {"Mo": 0.0, "C": -0.43}, "C-rich": {"Mo": -0.43, "C": 0.0}}}, "sites": {"on the Mo site": {"solution energy, eV": {"against pure Mo": {"r²SCAN": 3.4, "PBEsol": 3.52, "RPBE": 3.38, "optB86b-vdW": 3.25}, "Mo-rich": {"r²SCAN": 3.4, "PBEsol": 3.52, "RPBE": 3.38, "optB86b-vdW": 3.25}, "C-rich": {"r²SCAN": 2.97, "PBEsol": 3.07, "RPBE": 3.01, "optB86b-vdW": 2.8}}, "agreement": "r²SCAN, PBEsol, RPBE and optB86b-vdW put its value against pure Mo from 3.25 to 3.52 eV, a spread of 8% of r²SCAN's value.", "in r²SCAN": {"guest's nearest atoms' distances, Å": {"C": [2.34, 2.34, 2.34, 2.34, 2.34, 2.34], "Mo": [2.85, 2.85, 2.96, 2.96, 2.96, 2.96, 2.96, 2.96]}, "guest's Bader charge, e": 1.62, "guest's Bader volume, Å³": 11.1, "guest's moment, μB": 0.0, "relaxation volume, Å³": 8.8, "those distances in the perfect crystal, Å": {"C": [2.19, 2.19, 2.19, 2.19, 2.19, 2.19], "Mo": [2.82, 2.82]}, "guest's distance from the site, Å": 0.0, "largest move of a host atom, Å": 0.15, "strain energy of the fixed cell, eV": 0.07, "atoms around the guest (x y z from it, Å)": "C 1.54 -0.89 -1.52; C -1.54 -0.89 -1.52; C -1.54 -0.89 1.52; C 1.54 -0.89 1.52; C 0.00 1.79 -1.52; C 0.00 1.79 1.52; Mo 0.00 0.00 -2.85; Mo 0.00 0.00 2.85; Mo 2.96 -0.01 0.00; Mo -2.96 -0.01 0.00; Mo -1.47 2.57 0.00; Mo 1.47 2.56 0.00; Mo -1.49 -2.56 0.00; Mo 1.49 -2.56 0.00"}}}, "compared": {"Mo-rich": {"each route's highest saddle over the guest on its lowest site, eV": {"by Mo vacancies": {"r²SCAN": 8.2, "PBEsol": 8.71, "RPBE": 7.79, "optB86b-vdW": 8.44}}}, "C-rich": {"each route's highest saddle over the guest on its lowest site, eV": {"by Mo vacancies": {"r²SCAN": 7.77, "PBEsol": 8.26, "RPBE": 7.43, "optB86b-vdW": 7.98}}}}, "run_times": ["r²SCAN relaxation of the perfect supercell, in our DFT code (128 atoms): 54 s on 16 vCPUs (AMD EPYC).", "r²SCAN single points at the full cutoff, on the fine mesh with a search for lower electronic states, and on the coarse mesh, in our DFT code (128 atoms): 450 s on 16 vCPUs (AMD EPYC).", "single points in PBEsol, RPBE, optB86b-vdW, in our DFT code (128 atoms): 96 s on 8 vCPUs (AMD EPYC).", "relaxations of a reference crystal or molecule in each functional, in our DFT code, 8 runs (1 to 8 atoms): 5 to 15 s each on 8 vCPUs (AMD EPYC).", "a search for single sites' forms with the learned potential PET-OMat-S 1.0, which only proposes structures (128 atoms): 55 s on 4 vCPUs (AMD EPYC).", "r²SCAN relaxations of one site, in our DFT code (128 atoms): 87 s on 8 vCPUs (AMD EPYC 9755).", "r²SCAN single points at the full cutoff, on the fine mesh with a search for lower electronic states, and on the coarse mesh, in our DFT code (128 atoms): 43 s on one H100.", "single points in PBEsol, RPBE, optB86b-vdW, in our DFT code (128 atoms): 11 s on one H100."]}